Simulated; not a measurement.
{"material": "Hf0.25Zr0.75O2 with La on 12.5% of the cation sites and compensating vacancies on 3.12% of the O sites, stress-free", "series": ["Fluorite oxides with 4 La on cation sites and 2 anion vacancies, in a cell of 32 formula units, stress-free: the host changes", "Hf0.25Zr0.75O2 with 4 X on cation sites and 2 anion vacancies, in a cell of 32 formula units, stress-free: the element X changes", "Hf0.25Zr0.75O2 with 2n La on cation sites and n anion vacancies, in a cell of 32 formula units, stress-free: the number n changes"], "method": "Plane-wave PAW DFT in our DFT code, with static nuclei, in a neutral periodic cell of 32 formula units, Zr21Hf7La4O62. Structures were searched with the learned potential PET-MAD, which also proposed the steps, and relaxed on r²SCAN+rVV10's forces at the k-point (¼, ¼, ¼). Values in r²SCAN, PBEsol and LDA are each relaxed again in that functional, on its own lattice, and HSE06's are single points on the r²SCAN+rVV10 structures. Energies, gaps and charges are taken on four k-points that include Γ, after a search for lower electronic states, which also tries spin in the main method, and in the others if the gap is narrow. A gap is between the last filled and the first empty level there, a defect's included. The smooth cutoff is centred at 570 eV, or 510 eV in HSE06. The cell's edges are free and its angles held, but for the monoclinic phase's own. The polar phase's long axis is a, its polar and spacer layers alternate along b, and its polar axis is c. Space groups are those of the pure oxides. Each phase was tested for a plateau by relaxing its atoms further, towards 0.001 eV/Å, and then its cell if they moved, and any fall of over 0.5 meV per formula unit was kept. The cations are in one fixed quasi-random arrangement. Coordinations are Hoppe's effective ones, with their weighted bond lengths. PET-MAD tried each compensating vacancy or guest anion on each site in turn, separately in each stress-free phase. With several such vacancies that reaches only a few of their arrangements, so a phase's lowest one may lie several to tens of meV per formula unit under the one that is given. The search for the tetragonal phase leans against forms in which Hf and Zr lose their eighth bond, and of two searches for a sevenfold phase, one that keeps it whole is preferred to one that half collapses. Two cells' levels are lined up by the mean electrostatic potential at their O atoms. There is no vibrational, surface or interface energy.", "known_errors": ["The checks against measurements give mean differences, for r²SCAN+rVV10 unless another method is named. Our marks were set beforehand. A value's is in brackets, and changes between compositions or stresses have to be within 50% of their size, with 80% going the right way.", "The polar phase's lattice constants, against measured ones of HfO2 with Ce, Y or Zr and of ZrO2: 0.6% off on 16 values (mark 1%). This met our marks.", "The HSE06 gap, against a film of Hf0.5Zr0.5O2: 6% too high on 1 value (mark 10%). This met our marks.", "The tetragonal phase's energy over the monoclinic's at 0 K, against the heats of that change in hot HfO2 and ZrO2: 28% too high on 2 values (mark 30%); the change is 98% off. This missed our marks.", "Whether the dopants with which one lab found a high remanent polarisation (Y, La, Sr, Ba, Nd, Sm and Er) favour polar over monoclinic HfO2, at 6.25%, more than those with a low one (Al, Ga, In, Mg, Co and Ni): 42 of 42 pairs go the right way. This met our marks. The order within either group wasn't tested.", "Which way HfO2's phases move with more Y, Sr, Ba, Mg or Ce, against experiment: 5 of 6 go the right way. This met our marks. The wrong one is Mg's.", "Other dopants weren't checked, nor the effects of vacancies or strain.", "VASP's r²SCAN+rVV10 differs by 6% on 23 energies (of 36 meV per formula unit on average).", "In undoped crystals, on 33 energies (of 47 meV per formula unit on average), the differences from the RPA are 6% for r²SCAN+rVV10, 33% for r²SCAN, 13% for PBEsol, 35% for LDA and 50% for HSE06.", "A doped cell's stress-free phases are searched twice, the second time harder. So a lower form may remain.", "Another quasi-random arrangement of the dopants changed 84 energies between phases by 24% on average, and 28 meV per formula unit at most."], "doubts": ["Some of these results are doubtful; see the notes after them."], "energy_over_the_polar_phase_meV_per_formula_unit": {"monoclinic (P2₁/c)": {"r²SCAN+rVV10": 5.0, "r²SCAN": -10.6, "PBEsol": -9.0, "LDA": 10.4, "HSE06": -22.0, "methods_agree_on_the_sign": "no"}, "antipolar orthorhombic (Pbca)": {"r²SCAN+rVV10": 0.9, "r²SCAN": 3.7, "PBEsol": 4.7, "LDA": 7.0, "HSE06": 7.8, "methods_agree_on_the_sign": "too close to tell"}, "tetragonal (P4₂/nmc)": {"r²SCAN+rVV10": -32.6, "r²SCAN": -28.0, "PBEsol": -30.8, "LDA": -39.8, "HSE06": -27.9, "methods_agree_on_the_sign": "yes"}}, "lowest_of_these": {"r²SCAN+rVV10": "tetragonal", "r²SCAN": "tetragonal", "PBEsol": "tetragonal", "LDA": "tetragonal", "HSE06": "tetragonal"}, "r²SCAN+rVV10_over_the_polar_phase_in_two_other_quasi_random_arrangements_searched_once_meV_per_formula_unit": [{"monoclinic": -9.0, "antipolar": -30.6, "tetragonal": -74.2}, {"monoclinic": 0.0, "antipolar": -0.1, "tetragonal": -37.5}], "changes": {"from": "Hf0.25Zr0.75O2, stress-free", "the monoclinic (P2₁/c) phase's energy over the polar phase's, in meV per formula unit": {"r²SCAN+rVV10": 41.4, "r²SCAN": 42.3, "PBEsol": 45.5, "LDA": 52.1, "HSE06": 41.9, "methods_agree_on_the_sign": "yes"}, "the antipolar orthorhombic (Pbca) phase's energy over the polar phase's, in meV per formula unit": {"r²SCAN+rVV10": 16.2, "r²SCAN": 15.2, "PBEsol": 17.3, "LDA": 21.5, "HSE06": 16.8, "methods_agree_on_the_sign": "yes"}, "the tetragonal (P4₂/nmc) phase's energy over the polar phase's, in meV per formula unit": {"r²SCAN+rVV10": -72.9, "r²SCAN": -71.3, "PBEsol": -69.0, "LDA": -64.4, "HSE06": -70.7, "methods_agree_on_the_sign": "yes"}, "the polar phase's gap, in eV": {"r²SCAN+rVV10": -0.45, "r²SCAN": -0.39, "PBEsol": -0.38, "LDA": -0.43, "HSE06": -0.46, "methods_agree_on_the_sign": "yes"}, "the polar phase's last filled and first empty levels, in eV": {"HSE06": [0.08, -0.38]}}, "phases": {"polar orthorhombic (Pca2₁)": {"search": "PET-MAD relaxed 235 starts, of which 162 kept this phase, and r²SCAN+rVV10 refined 18.", "r²SCAN+rVV10": {"a_b_c_A": [5.266, 5.13, 5.186], "volume_per_cation_site_A3": 35.02, "by_element": {"La": {"coordination": 7.3, "bond_A": 2.428, "bader_charge_e": 2.15}, "Zr": {"coordination": 6.5, "bond_A": 2.148, "bader_charge_e": 2.68}, "Hf": {"coordination": 6.5, "bond_A": 2.123, "bader_charge_e": 2.72}, "O": {"coordination": 3.3, "bond_A": 2.157, "bader_charge_e": -1.35}}, "mean_anion_shifts_from_fluorite_A": {"tetragonal_along_a": 0.26, "polar_along_c": 0.179, "antipolar_along_c": 0.169}, "rms_shift_from_the_pure_phase_A": 0.31}, "r²SCAN": {"a_b_c_A": [5.287, 5.141, 5.2]}, "PBEsol": {"a_b_c_A": [5.251, 5.12, 5.174]}, "LDA": {"a_b_c_A": [5.199, 5.084, 5.134]}, "gap_eV": {"r²SCAN+rVV10": 4.04, "r²SCAN": 4.09, "PBEsol": 3.57, "LDA": 3.54, "HSE06": 5.16}, "lowest_sites_found": [{"what": "anion vacancy", "bonded_sites": ["Hf", "Zr", "Zr"], "nearest_dopant_A": 3.5, "nearest_vacancy_A": 4.8}, {"what": "anion vacancy", "bonded_sites": ["Hf", "Zr", "Zr"], "nearest_dopant_A": 3.7, "nearest_vacancy_A": 4.8}]}, "monoclinic (P2₁/c)": {"search": "PET-MAD relaxed 219 starts, of which 165 kept this phase, and r²SCAN+rVV10 refined 18.", "r²SCAN+rVV10": {"a_b_c_A": [5.344, 5.203, 5.262], "angles_deg": [90.0, 90.0, 98.3], "volume_per_cation_site_A3": 36.19, "by_element": {"La": {"coordination": 6.6, "bond_A": 2.398, "bader_charge_e": 2.15}, "Zr": {"coordination": 6.5, "bond_A": 2.139, "bader_charge_e": 2.67}, "Hf": {"coordination": 6.5, "bond_A": 2.124, "bader_charge_e": 2.71}, "O": {"coordination": 3.3, "bond_A": 2.149, "bader_charge_e": -1.35}}}, "r²SCAN": {"a_b_c_A": [5.375, 5.223, 5.266], "angles_deg": [90.0, 90.0, 98.5]}, "PBEsol": {"a_b_c_A": [5.342, 5.201, 5.249], "angles_deg": [90.0, 90.0, 98.7]}, "LDA": {"a_b_c_A": [5.287, 5.16, 5.212], "angles_deg": [90.0, 90.0, 98.6]}, "gap_eV": {"r²SCAN+rVV10": 4.04, "r²SCAN": 4.07, "PBEsol": 3.57, "LDA": 3.55, "HSE06": 5.12}, "last_filled_and_first_empty_levels'_shifts_from_the_polar_phase_eV": {"HSE06": [-0.1, -0.14]}, "lowest_sites_found": [{"what": "anion vacancy", "bonded_sites": ["La", "Zr", "Zr"], "nearest_dopant_A": 2.1, "nearest_vacancy_A": 5.6}, {"what": "anion vacancy", "bonded_sites": ["Hf", "Zr", "Zr"], "nearest_dopant_A": 3.6, "nearest_vacancy_A": 5.6}]}, "antipolar orthorhombic (Pbca)": {"search": "PET-MAD relaxed 171 starts, of which 171 kept this phase, and r²SCAN+rVV10 refined 18.", "r²SCAN+rVV10": {"a_b_c_A": [5.3, 5.086, 5.169], "volume_per_cation_site_A3": 34.84, "by_element": {"La": {"coordination": 7.1, "bond_A": 2.427, "bader_charge_e": 2.15}, "Zr": {"coordination": 6.5, "bond_A": 2.142, "bader_charge_e": 2.67}, "Hf": {"coordination": 6.6, "bond_A": 2.131, "bader_charge_e": 2.72}, "O": {"coordination": 3.2, "bond_A": 2.151, "bader_charge_e": -1.35}}}, "r²SCAN": {"a_b_c_A": [5.312, 5.103, 5.184]}, "PBEsol": {"a_b_c_A": [5.285, 5.081, 5.157]}, "LDA": {"a_b_c_A": [5.242, 5.043, 5.115]}, "gap_eV": {"r²SCAN+rVV10": 4.22, "r²SCAN": 4.22, "PBEsol": 3.73, "LDA": 3.72, "HSE06": 5.33}, "last_filled_and_first_empty_levels'_shifts_from_the_polar_phase_eV": {"HSE06": [-0.13, 0.04]}, "lowest_sites_found": [{"what": "anion vacancy", "bonded_sites": ["Hf", "La", "Zr"], "nearest_dopant_A": 2.0, "nearest_vacancy_A": 6.0}, {"what": "anion vacancy", "bonded_sites": ["Zr", "Zr", "Zr"], "nearest_dopant_A": 3.7, "nearest_vacancy_A": 6.0}]}, "tetragonal (P4₂/nmc)": {"search": "PET-MAD relaxed 251 starts, of which 205 kept this phase, and r²SCAN+rVV10 refined 18.", "r²SCAN+rVV10": {"a_b_c_A": [5.182, 5.166, 5.179], "volume_per_cation_site_A3": 34.66, "by_element": {"La": {"coordination": 7.7, "bond_A": 2.444, "bader_charge_e": 2.15}, "Zr": {"coordination": 6.7, "bond_A": 2.155, "bader_charge_e": 2.69}, "Hf": {"coordination": 6.6, "bond_A": 2.134, "bader_charge_e": 2.72}, "O": {"coordination": 3.3, "bond_A": 2.167, "bader_charge_e": -1.36}}, "rms_shift_from_the_pure_phase_A": 0.34, "share_of_Hf_and_Zr_with_eight_bonds_of_those_that_vacancies_allow": 0.43}, "r²SCAN": {"a_b_c_A": [5.194, 5.178, 5.197]}, "PBEsol": {"a_b_c_A": [5.169, 5.153, 5.164]}, "LDA": {"a_b_c_A": [5.125, 5.113, 5.12]}, "gap_eV": {"r²SCAN+rVV10": 4.3, "r²SCAN": 4.32, "PBEsol": 3.8, "LDA": 3.81, "HSE06": 5.44}, "last_filled_and_first_empty_levels'_shifts_from_the_polar_phase_eV": {"HSE06": [-0.12, 0.16]}, "lowest_sites_found": [{"what": "anion vacancy", "bonded_sites": ["Zr", "Zr", "Zr", "Zr"], "nearest_dopant_A": 4.2, "nearest_vacancy_A": 6.3}, {"what": "anion vacancy", "bonded_sites": ["Hf", "Zr", "Zr", "Zr"], "nearest_dopant_A": 4.2, "nearest_vacancy_A": 6.3}]}, "non-polar orthorhombic (Pbcn)": {"search": "PET-MAD relaxed 395 starts, of which 19 kept this phase, and r²SCAN+rVV10 refined 5.", "not_found": "In r²SCAN+rVV10 it relaxed to a structure nearer to the tetragonal phase. It ended 0.34 Å rms from the pure tetragonal phase, with 4 atoms over 0.7 Å from its sites, and 21% of the way to the polar phase. That end lies at -16.8 meV per formula unit from the polar phase."}}, "r²SCAN+rVV10_structure_of_the_polar_phase": {"cell_A": [[10.531, 0.0, 0.0], [0.0, 10.261, 0.0], [0.0, 0.0, 10.372]], "fractional_positions": {"La": "0.0004 0.9914 0.9986; 0.2485 0.5080 0.2650; 0.4974 0.4999 0.5095; 0.5001 0.7588 0.7506", "Zr": "0.0174 0.0080 0.4877; 0.9866 0.2424 0.2463; 0.0152 0.5047 0.0071; 0.0065 0.5056 0.5134; 0.9831 0.7371 0.2553; 0.0056 0.7377 0.7575; 0.2357 0.0060 0.2454; 0.2340 0.0079 0.7415; 0.2627 0.2381 0.9940; 0.2653 0.2381 0.4975; 0.2375 0.5036 0.7537; 0.2686 0.7349 0.0026; 0.5100 0.0115 0.9909; 0.5278 0.0249 0.5029; 0.4995 0.7516 0.2402; 0.7317 0.0107 0.2386; 0.7723 0.2443 0.4934; 0.7352 0.5052 0.2499; 0.7445 0.5064 0.7547; 0.7545 0.7380 0.9944; 0.7429 0.7410 0.4858", "Hf": "0.9855 0.2411 0.7523; 0.2404 0.7527 0.5195; 0.4803 0.2370 0.2365; 0.4872 0.2459 0.7518; 0.5147 0.5013 0.9999; 0.7435 0.0154 0.7583; 0.7652 0.2510 0.0050", "O": "0.1359 0.1418 0.1234; 0.1208 0.1488 0.3718; 0.1356 0.1342 0.6192; 0.1193 0.1412 0.8613; 0.0669 0.4026 0.1724; 0.1766 0.4106 0.4594; 0.0688 0.4052 0.6890; 0.1816 0.4025 0.9296; 0.1271 0.6556 0.1260; 0.0992 0.6499 0.3939; 0.1304 0.6322 0.6346; 0.1168 0.6305 0.8816; 0.0718 0.9023 0.1955; 0.1801 0.9112 0.4165; 0.0860 0.8826 0.6387; 0.1624 0.8725 0.8790; 0.3849 0.1008 0.1182; 0.3773 0.0841 0.3719; 0.3947 0.1260 0.6180; 0.3627 0.1071 0.8637; 0.3296 0.3321 0.1539; 0.4071 0.3317 0.3930; 0.3321 0.3524 0.6650; 0.4339 0.3388 0.9202; 0.4009 0.6177 0.1243; 0.3698 0.6901 0.3873; 0.3585 0.6228 0.6365; 0.3653 0.5992 0.8881; 0.3270 0.8478 0.1732; 0.3518 0.8866 0.6218; 0.4046 0.8600 0.9275; 0.6316 0.1438 0.1192; 0.6213 0.1401 0.3704; 0.6370 0.1471 0.6224; 0.6154 0.1372 0.8675; 0.5691 0.4040 0.1720; 0.6845 0.3932 0.4135; 0.5839 0.4031 0.6980; 0.6841 0.4073 0.9314; 0.6396 0.6420 0.1244; 0.6176 0.6397 0.3661; 0.6521 0.6317 0.6239; 0.6229 0.6292 0.8833; 0.5827 0.9022 0.1415; 0.6229 0.8841 0.3790; 0.6544 0.8958 0.6208; 0.6553 0.8942 0.8959; 0.8729 0.1186 0.1318; 0.8656 0.1050 0.3742; 0.8907 0.0963 0.6298; 0.8554 0.1310 0.8732; 0.8234 0.3496 0.1691; 0.9361 0.3414 0.4205; 0.8313 0.3522 0.6599; 0.9292 0.3503 0.9188; 0.8822 0.6108 0.1298; 0.8584 0.6042 0.3802; 0.8871 0.6364 0.6308; 0.8726 0.6179 0.8838; 0.8307 0.8580 0.1400; 0.8995 0.8535 0.4204; 0.8803 0.8728 0.8263"}}, "notes_on_the_results": {"doubts": ["The cell that is listed as the polar phase is strongly distorted, and lies 38% of the way to the tetragonal phase. The other energies count from it.", "The cell that is listed as tetragonal is so only on average. It has distorted with the cell's own period, and only 43% of the Hf and Zr that could have eight bonds keep them. An undistorted tetragonal phase would lie higher."]}, "run_times": ["one phase's search with PET-MAD, and its r²SCAN+rVV10 relaxations in our DFT code, 20 runs (94 atoms): 759 to 6,110 s each on 8 vCPUs (AMD EPYC, AMD EPYC 9755, Intel Xeon).", "tighter r²SCAN+rVV10 relaxations of the phases in our DFT code, 12 runs (94 atoms): 59 to 98 s each on 8 vCPUs (AMD EPYC 9755, Intel Xeon 6975P-C).", "r²SCAN+rVV10 single points in our DFT code, with a search for lower electronic states and Bader charges (94 atoms): 1,918 s on 8 vCPUs (AMD EPYC 9755).", "the phases, bands and saddle relaxed again in r²SCAN, in our DFT code, with steps from PET-MAD (94 atoms): 866 s on 8 vCPUs (AMD EPYC 9755).", "tighter r²SCAN relaxations of the phases in our DFT code (94 atoms): 279 s on 8 vCPUs (AMD EPYC 9755).", "r²SCAN single points in our DFT code, with a search for lower electronic states (94 atoms): 588 s on 8 vCPUs (AMD EPYC 9755).", "the phases, bands and saddle relaxed again in PBEsol, in our DFT code, with steps from PET-MAD (94 atoms): 453 s on 8 vCPUs (AMD EPYC 9755).", "tighter PBEsol relaxations of the phases in our DFT code (94 atoms): 227 s on 8 vCPUs (AMD EPYC 9755).", "PBEsol single points in our DFT code, with a search for lower electronic states (94 atoms): 134 s on 8 vCPUs (AMD EPYC 9755).", "the phases, bands and saddle relaxed again in LDA, in our DFT code, with steps from PET-MAD (94 atoms): 433 s on 8 vCPUs (AMD EPYC 9755).", "tighter LDA relaxations of the phases in our DFT code (94 atoms): 213 s on 8 vCPUs (AMD EPYC 9755).", "LDA single points in our DFT code, with a search for lower electronic states (94 atoms): 149 s on 8 vCPUs (AMD EPYC 9755).", "HSE06 single points in our DFT code, with a search for lower electronic states (94 atoms): 59 s on one H100.", "r²SCAN+rVV10 single points in our DFT code, with a search for lower electronic states, 2 runs (94 atoms): 206 to 282 s each on 8 vCPUs (AMD EPYC 9755)."]}